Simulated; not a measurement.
{"formula": "V6Rh12Zn", "space_group": "R-3", "property": "plasma frequency and Fermi velocity", "method": {"name": "r²SCAN", "program": "The DFT code and BoltzTraP2 26.3.1", "known_error": "In our tests on 28 metals, its plasma frequencies missed the measured ones by 13% in the median and were mostly too high, most of all in the magnets Fe and FeSn, at 1.7 and 2.6 times the measured."}, "notes": ["BoltzTraP2 interpolated the bands from 3299 irreducible k-points. The sums over the Fermi surface are at 300 K, without spin–orbit coupling. The plasma frequency is Drude's, unscreened. All electrons are taken to have one mean free path λ, which isn't calculated. Correlations that make electrons heavier are left out."], "caution": "The crystal's structure or ground state is in some doubt; see the notes after the results.", "values": {"plasma_frequency_eV": 2.1, "rms_fermi_velocity_1e5_m_per_s": 1.72, "resistivity_times_mean_free_path_1e-16_ohm_m2": 21.2, "lowest_plasma_frequency_eV": 2.0, "highest_plasma_frequency_eV": 2.28, "resistivity_times_mean_free_path_along_best_axis_1e-16_ohm_m2": 18.2, "resistivity_times_mean_free_path_along_worst_axis_1e-16_ohm_m2": 23.1}, "structure": {"cell": {"a": 11.68, "c": 6.549}, "sites": [["V", "18f", 0.0239, 0.2672, 0.3449], ["Rh", "18f", 0.0083, 0.1416, 0.6608], ["Rh", "18f", 0.0635, 0.5626, 0.6688], ["Zn", "3a", 0, 0, 0]], "relaxed_in": "r²SCAN", "starting_structure": "a calculated one from the Alexandria database"}, "ground_state": {"method": "r²SCAN", "program": "dft", "energy_above_hull_meV_per_atom": 86, "magnetic_order": "none", "kind_of_order_is_decided_in_this_method": false}, "notes_on_the_results": {"notes": ["The plasma frequency is 2.00 eV in the ab plane and 2.28 along c, with a root mean square of 2.10. On their own k-mesh, these sums have 0.77 states per eV and atom at the Fermi level.", "The resistivity times λ is 23.1 × 10⁻¹⁶ Ω m² in the ab plane and 18.2 along c, with a harmonic mean of 21.2.", "The remaining notes are on the crystal's structure and ground state.", "The magnetic order is undecided, since the lowest states are too close to rank with confidence."]}, "run_times": {"this_property": ["r²SCAN single point with band energies, 14 runs (19 atoms, 6×6×6 k-mesh): from 9 s (bands at 60 k-points) to 68 s (bands at 320 k-points) on 16 vCPUs, summing to 9.2 min.", "BoltzTraP2, band interpolation and Boltzmann transport, 4 runs (19 atoms, 11 bands): from 4 s (60 irreducible k-points) to 13 s (1,128 irreducible k-points) on 4 vCPUs (AMD EPYC), summing to 26 s.", "BoltzTraP2, band interpolation and Boltzmann transport (19 atoms, 11 bands, 3,299 irreducible k-points): 30 s on 32 vCPUs (AMD EPYC).", "Together these used 2.7 vCPU-hours."]}}